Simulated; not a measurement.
{"subject": "A step of wet etching: the Hf–O bond of Hf(OH)₂F–OHf(OH)₃, attacked in water by H₂O₂, keeping its O–O bond, with 3 further water molecules", "context": "The cluster is a free molecule that stands for one site of HfO₂, with no lattice to hold it. A metal starts with at most four neighbours here, fewer than it has in many solids, and so may react far more easily than its film. Its levels include its uptake of water, which is taken to be fast, so they aren't like for like with a nonmetal's. It can take up only the case's own few waters, which it shares with any second metal, so it may still have too few. The etchant is met in peroxide baths. Clusters and etchants are crossed systematically, so this needn't be a workable etch, and one step's rate isn't a film's etch rate.", "cluster_smiles": "[OH][Hf]([OH])([OH])[O:2][Hf:1]([OH])([OH])[F]", "etchant_smiles": "[OH:3]O", "numbered_atoms": "1 is the centre, 2 leaves it, and 3 or an atom like it attacks. Protons on N, O, S and halogens are free to move, so the names are of the starting forms.", "total_charge": 0, "method": {"search": "A learned potential (OrbMol-v2), with a correction for the solvent that we fitted to DFT, searched at random for the complexes, intermediates and saddles, with protons passing directly or by way of the other molecules. It kept only paths on which the named etchant breaks the named bond, though a water may bind the centre too, and which leave the cluster's other bonds whole. So an attack by another of the molecules, on another bond or on a capping group may be faster. It also left out structures with a further bridge to a metal, which can be much lower. Most of that search ran on a quicker network that we taught to copy the potential, which then refined the lowest. A second search tried more of the waters on each metal, and other ways of sharing them and their protons, at the minima and saddles of the likelier paths, and a third did so again at those that then seemed to decide the barrier. DFT converged those that seemed clearly lower, and ωB97M-V chose among them. B3LYP-D4 binds each of a metal's ligands about 10 kJ/mol more weakly than ωB97M-V. That, and its liking for H₃O⁺, were then allowed for in choosing those forms, the paths and the side wells. All structures are closed shells, so no path by way of radicals, or of the solid's own electrons and holes, was searched.", "structures_and_vibrations": "B3LYP-D4 in PySCF, in a C-PCM continuum of water with SMD's radii (but at least 2 Å for metals), then converged the lowest candidates, followed each saddle downhill to both its ends by relaxations in short steps, and gave the vibrations, by differences of its forces. Its basis is def2-SVP on H to F, and def2-TZVP on heavier atoms without the main groups' f functions, with diffuse functions on N, chalcogens and halogens. Every structure, vibration and energy here is from DFT or beyond. ", "energies": "Final energies are single points by PySCF, in the def2-TZVPD basis with density fitting, in SMD's continuum of water at 25 °C, with SMD18's radii for Br and I and at least 2 Å for each metal. Elements past Kr have def2's scalar-relativistic core potentials, and there is no other relativity, no spin–orbit coupling and no counterpoise correction. The second continuum is C-PCM, with 1.2 times the van der Waals radii (1.32 Å for H, and at least 2.4 Å for metals) and no surface tensions. The values in a vacuum are on the same structures. There most ions with two or more negative charges don't bind their last electrons, which only the basis holds in. CCSD(T) is a composite estimate of its basis limit in a vacuum, with ωB97M-V's solvation energy added: Hartree–Fock in quadruple zeta, MP2's correlation extrapolated from triple and quadruple zeta (both by PySCF), and Psi4's DLPNO-CCSD(T) less its local MP2 in triple zeta, with its normal cut-offs, but for a tight one on pairs and looser ones on triples. The bases are jun-cc-pV(n+d)Z for H, B to F and Al to Cl, cc-pwCVnZ for the d block, and aug-cc-pwCVnZ less its highest diffuse shell for the heavier p block, with core potentials from Cu on. The d block's outer cores and the heavier p block's d shells are correlated, and other cores are frozen. On 14 small reactions of ours, the local approximation was 0.014 eV (0.6% of their mean size) from canonical CCSD(T) on average, and at most 0.04 eV (3%), and bound every complex a little too weakly.", "charges_and_bond_orders": "Charges, Wiberg's bond orders (both in intrinsic atomic orbitals) and frontier levels are ωB97M-V's in SMD. Atoms are numbered by their lines in that point's own structure, and angles are in degrees.", "free_energies": "A free energy adds to each method's energy the zero-point and thermal terms of a rigid rotor and harmonic oscillator, with Grimme's free-rotor entropy for soft modes, at 1 mol/L. Each state is the lowest arrangement that was found for it, with no symmetry number or entropy of conformers, so values are for one bond. Changes of conformer and of hydrogen bonds, the moves of protons away from an intermediate's centre or within the reactants' and products' complexes, and a metal's uptake of water are all taken to be fast.", "barriers_and_rates": "The barrier is the largest rise in free energy along the path, from the separate reactants, their complex, or any intermediate that is reached before that rise's top. B3LYP-D4, with estimated thermal terms, judges which minima off the path are so reached. But where such a minimum seemed deep enough to raise the barrier, and its way in lay within about 30 kJ/mol of that top, ωB97M-V at 25 °C settles it for all methods. Every method's barrier is along the path that is lowest by ωB97M-V, which needn't be its own lowest. Rates are Eyring's, with no tunnelling or recrossing. The continuum is that of pure water at 25 °C at every temperature, which is a rough stand-in for a hot or concentrated bath, and its own entropy is counted in the energy. Bringing molecules together costs a gas's entropy here, so a barrier from the separate reactants probably grows too fast with temperature, by roughly 15 kJ/mol in 100 K, and these rates give no reliable activation energy."}, "known_errors": "These calculations missed their check against measurements, in every method. On 31 measured rates of molecules in water, ωB97M-V's barriers are 13 kJ/mol (17%) off on average, which is over a hundredfold in rate. It orders 49 of 53 clearly different pairs of molecules' rates rightly, but its differences are about as far off as the measured ones are large. Against 19 etch rates of Si, Ge and their compounds, each taken as one site's barrier, it's 27 kJ/mol (30%) off, and orders only 16 of 21 clear pairs rightly, so it doesn't predict selectivities. Its 22 activation energies are 30 kJ/mol (51%) too low on average. No molecule tested an oxidation, fluoride's attack on Si, or any bond of Si or Ge but Si–O, and nothing tested HfO₂, ZrO₂, a low-k film or any III–V compound but AlN. For metals, ωB97M-V's barriers are 15 kJ/mol (29%) too low on average for eight exchanges on dissolved Al and Ga. Against nine etch rates of metals' oxides they are 44 (54%) too low, and order only 8 of 14 clear pairs rightly. In our own tests, three new searches in place of the one, with an earlier and less thorough way of following them up, moved 102 barriers by 4 kJ/mol (6%) on average, 13 of them by over 10, and by at most 26. Converging and vibrating the structures again in a triple-zeta basis on every atom moved 21 smaller cases' barriers by 1.2 kJ/mol (1.4%) on average, and by at most 4. The forces leave out the grid's response. Adding it, on a finer grid, moved 34 structures' free energies by 0.3 kJ/mol on average (0.4% of a typical barrier), and by at most 3.", "separate_reactants": {"about": "The zero of every level is the cluster alone at 1 mol/L, and the etchant together with its waters at 1 mol/L, each in the continuum. Its metal has taken up no more water there, so the other levels include any that it then binds.", "cluster": {"centre": "Hf6", "centre's_charge": 1.92, "centre's_neighbours": [{"atoms": "Hf6–O5", "group": "O(Hf), which leaves", "length_ang": 1.962, "bond_order": 0.92, "charge": -0.86, "hydrogen_bonds_accepted": 0}, {"atoms": "Hf6–O7", "group": "OH", "length_ang": 1.98, "bond_order": 0.88, "charge": -0.89, "hydrogen_bonds_accepted": 0, "angle_from_the_leaving_atom": 102}, {"atoms": "Hf6–O8", "group": "OH", "length_ang": 1.989, "bond_order": 0.87, "charge": -0.87, "hydrogen_bonds_accepted": 0, "angle_from_the_leaving_atom": 111}, {"atoms": "Hf6–F9", "group": "F", "length_ang": 1.979, "bond_order": 0.7, "charge": -0.58, "hydrogen_bonds_accepted": 0, "angle_from_the_leaving_atom": 111}], "highest_filled_eV": -11.003, "lowest_empty_eV": 0.509, "imaginary_modes_counted_as_real_per_cm": ["34i"]}, "etchant_with_its_waters": {"molecules": "H₂O₂ + 3 H₂O", "highest_filled_eV": -10.452}}, "mechanism": "binding first: the metal takes a new group, beside its waters or in place of one, and the bond breaks afterwards", "lowest_path_found": [{"point": "the reactants' complex", "molecules": "Hf₂H₁₁O₉F + H₂O₂", "free_energy_at_25_C_kJ_per_mol": {"ωB97M-V": -94.8, "PBE0-D3(BJ)": -72.4, "r²SCAN-D4": -91.3, "LC-ωPBE-D3(BJ)": -91.1, "ωB97M-V in C-PCM": -141.3}, "energy_without_thermal_terms_by_ωB97M-V_kJ_per_mol": -165.8, "centre": "Hf6", "centre's_charge": 1.78, "centre's_neighbours": [{"atoms": "Hf6–O5", "group": "OH(Hf), which leaves", "length_ang": 2.153, "bond_order": 0.49, "charge": -0.81, "hydrogen_bonds_accepted": 0}, {"atoms": "Hf6–O4", "group": "OH", "length_ang": 1.989, "bond_order": 0.9, "charge": -0.84, "hydrogen_bonds_accepted": 0, "angle_from_the_leaving_atom": 162}, {"atoms": "Hf6–O7", "group": "OH₂", "length_ang": 2.262, "bond_order": 0.36, "charge": -0.72, "hydrogen_bonds_accepted": 0, "angle_from_the_leaving_atom": 78}, {"atoms": "Hf6–O8", "group": "OH₂", "length_ang": 2.249, "bond_order": 0.37, "charge": -0.72, "hydrogen_bonds_accepted": 0, "angle_from_the_leaving_atom": 83}, {"atoms": "Hf6–F9", "group": "F", "length_ang": 1.99, "bond_order": 0.69, "charge": -0.58, "hydrogen_bonds_accepted": 0, "angle_from_the_leaving_atom": 94}, {"atoms": "Hf6–O13", "group": "OH", "length_ang": 2.04, "bond_order": 0.74, "charge": -0.84, "hydrogen_bonds_accepted": 1, "angle_from_the_leaving_atom": 89}]}, {"point": "saddle 1", "what": "Between the two ends of its descents, Hf6–O11 forms.", "unstable_mode_per_cm": "107i", "that_mode_mostly_changes": ["Hf6–O11"], "free_energy_at_25_C_kJ_per_mol": {"ωB97M-V": -80.5, "PBE0-D3(BJ)": -54.3, "r²SCAN-D4": -77.7, "LC-ωPBE-D3(BJ)": -73.4, "ωB97M-V in C-PCM": -115.7}, "energy_without_thermal_terms_by_ωB97M-V_kJ_per_mol": -159.5, "centre": "Hf6", "centre's_charge": 1.84, "centre's_neighbours": [{"atoms": "Hf6–O5", "group": "OH(Hf), which leaves", "length_ang": 2.127, "bond_order": 0.53, "charge": -0.81, "hydrogen_bonds_accepted": 0}, {"atoms": "Hf6–O7", "group": "OH", "length_ang": 2.115, "bond_order": 0.57, "charge": -0.86, "hydrogen_bonds_accepted": 2, "angle_from_the_leaving_atom": 81}, {"atoms": "Hf6–O8", "group": "OH", "length_ang": 1.995, "bond_order": 0.89, "charge": -0.85, "hydrogen_bonds_accepted": 0, "angle_from_the_leaving_atom": 119}, {"atoms": "Hf6–F9", "group": "F", "length_ang": 2.01, "bond_order": 0.66, "charge": -0.59, "hydrogen_bonds_accepted": 0, "angle_from_the_leaving_atom": 89}, {"atoms": "Hf6–O11", "group": "OH(O)", "length_ang": 3.061, "bond_order": 0.08, "charge": -0.43, "hydrogen_bonds_accepted": 0, "angle_from_the_leaving_atom": 70}, {"atoms": "Hf6–O13", "group": "OH", "length_ang": 2.036, "bond_order": 0.74, "charge": -0.86, "hydrogen_bonds_accepted": 1, "angle_from_the_leaving_atom": 130}]}, {"point": "intermediate 1", "what": "an intermediate with the bond whole, and a new group other than water on the metal", "molecules": "Hf₂H₁₃O₁₁F", "free_energy_at_25_C_kJ_per_mol": {"ωB97M-V": -116.7, "PBE0-D3(BJ)": -89.0, "r²SCAN-D4": -113.7, "LC-ωPBE-D3(BJ)": -113.6, "ωB97M-V in C-PCM": -169.6}, "energy_without_thermal_terms_by_ωB97M-V_kJ_per_mol": -172.0, "centre": "Hf6", "centre's_charge": 1.78, "centre's_neighbours": [{"atoms": "Hf6–O5", "group": "OH(Hf), which leaves", "length_ang": 2.148, "bond_order": 0.5, "charge": -0.82, "hydrogen_bonds_accepted": 0}, {"atoms": "Hf6–O7", "group": "OH", "length_ang": 1.983, "bond_order": 0.9, "charge": -0.84, "hydrogen_bonds_accepted": 0, "angle_from_the_leaving_atom": 92}, {"atoms": "Hf6–O8", "group": "OH₂", "length_ang": 2.229, "bond_order": 0.39, "charge": -0.72, "hydrogen_bonds_accepted": 0, "angle_from_the_leaving_atom": 80}, {"atoms": "Hf6–F9", "group": "F", "length_ang": 1.999, "bond_order": 0.67, "charge": -0.58, "hydrogen_bonds_accepted": 0, "angle_from_the_leaving_atom": 162}, {"atoms": "Hf6–O11", "group": "OH(O)", "length_ang": 2.33, "bond_order": 0.31, "charge": -0.42, "hydrogen_bonds_accepted": 0, "angle_from_the_leaving_atom": 83}, {"atoms": "Hf6–O13", "group": "OH", "length_ang": 2.036, "bond_order": 0.74, "charge": -0.85, "hydrogen_bonds_accepted": 1, "angle_from_the_leaving_atom": 98}]}, {"point": "saddle 2", "what": "Between the two ends of its descents, H21 moves from O11 to O3.", "unstable_mode_per_cm": "63i", "that_mode_mostly_changes": ["O3–H21", "O11–H21"], "free_energy_at_25_C_kJ_per_mol": {"ωB97M-V": -115.5, "PBE0-D3(BJ)": -87.8, "r²SCAN-D4": -113.1, "LC-ωPBE-D3(BJ)": -112.3, "ωB97M-V in C-PCM": -167.3}, "energy_without_thermal_terms_by_ωB97M-V_kJ_per_mol": -172.6, "centre": "Hf6", "centre's_charge": 1.78, "centre's_neighbours": [{"atoms": "Hf6–O5", "group": "OH(Hf), which leaves", "length_ang": 2.15, "bond_order": 0.5, "charge": -0.82, "hydrogen_bonds_accepted": 0}, {"atoms": "Hf6–O7", "group": "OH", "length_ang": 1.988, "bond_order": 0.89, "charge": -0.85, "hydrogen_bonds_accepted": 0, "angle_from_the_leaving_atom": 92}, {"atoms": "Hf6–O8", "group": "OH₂", "length_ang": 2.232, "bond_order": 0.39, "charge": -0.72, "hydrogen_bonds_accepted": 0, "angle_from_the_leaving_atom": 81}, {"atoms": "Hf6–F9", "group": "F", "length_ang": 1.999, "bond_order": 0.67, "charge": -0.59, "hydrogen_bonds_accepted": 0, "angle_from_the_leaving_atom": 163}, {"atoms": "Hf6–O11", "group": "OH(O)", "length_ang": 2.308, "bond_order": 0.33, "charge": -0.43, "hydrogen_bonds_accepted": 0, "angle_from_the_leaving_atom": 84}, {"atoms": "Hf6–O13", "group": "OH", "length_ang": 2.038, "bond_order": 0.74, "charge": -0.86, "hydrogen_bonds_accepted": 1, "angle_from_the_leaving_atom": 96}], "other_changing_bonds": [{"atoms": "O3–H21", "length_ang": 1.302, "bond_order": 0.33}, {"atoms": "O11–H21", "length_ang": 1.121, "bond_order": 0.5}]}, {"point": "intermediate 2", "what": "an intermediate with the bond whole, and a new group other than water on the metal", "molecules": "Hf₂H₁₃O₁₁F", "free_energy_at_25_C_kJ_per_mol": {"ωB97M-V": -135.1, "PBE0-D3(BJ)": -103.2, "r²SCAN-D4": -134.9, "LC-ωPBE-D3(BJ)": -127.6, "ωB97M-V in C-PCM": -186.6}, "energy_without_thermal_terms_by_ωB97M-V_kJ_per_mol": -197.2, "note": "It's the same molecule as intermediate 6, but for its conformer and any protons away from the centre, with a side-on ligand's further bond counted otherwise. So no saddle need be crossed between them.", "centre": "Hf6", "centre's_charge": 1.74, "centre's_neighbours": [{"atoms": "Hf6–O5", "group": "OH(Hf), which leaves", "length_ang": 2.164, "bond_order": 0.48, "charge": -0.82, "hydrogen_bonds_accepted": 0}, {"atoms": "Hf6–O7", "group": "OH₂", "length_ang": 2.325, "bond_order": 0.31, "charge": -0.69, "hydrogen_bonds_accepted": 0, "angle_from_the_leaving_atom": 83}, {"atoms": "Hf6–O8", "group": "OH₂", "length_ang": 2.268, "bond_order": 0.35, "charge": -0.73, "hydrogen_bonds_accepted": 0, "angle_from_the_leaving_atom": 80}, {"atoms": "Hf6–F9", "group": "F", "length_ang": 2.012, "bond_order": 0.64, "charge": -0.6, "hydrogen_bonds_accepted": 0, "angle_from_the_leaving_atom": 94}, {"atoms": "Hf6–O10", "group": "O(O)", "length_ang": 2.074, "bond_order": 0.62, "charge": -0.53, "hydrogen_bonds_accepted": 0, "angle_from_the_leaving_atom": 94}, {"atoms": "Hf6–O11", "group": "OH(O)", "length_ang": 2.197, "bond_order": 0.38, "charge": -0.43, "hydrogen_bonds_accepted": 0, "angle_from_the_leaving_atom": 87}, {"atoms": "Hf6–O14", "group": "OH", "length_ang": 2.013, "bond_order": 0.84, "charge": -0.87, "hydrogen_bonds_accepted": 0, "angle_from_the_leaving_atom": 164}]}, {"point": "saddle 3", "what": "Between the two ends of its descents, Hf6–O11 goes from 2.25 to 2.11 Å and H20 moves from O11 to O13.", "unstable_mode_per_cm": "393i", "that_mode_mostly_changes": ["O13–H20", "O11–H20"], "free_energy_at_25_C_kJ_per_mol": {"ωB97M-V": -114.5, "PBE0-D3(BJ)": -93.6, "r²SCAN-D4": -120.5, "LC-ωPBE-D3(BJ)": -112.4, "ωB97M-V in C-PCM": -166.1}, "energy_without_thermal_terms_by_ωB97M-V_kJ_per_mol": -173.0, "centre": "Hf6", "centre's_charge": 1.8, "centre's_neighbours": [{"atoms": "Hf6–O5", "group": "OH(Hf), which leaves", "length_ang": 2.165, "bond_order": 0.47, "charge": -0.82, "hydrogen_bonds_accepted": 0}, {"atoms": "Hf6–O7", "group": "OH", "length_ang": 2.019, "bond_order": 0.81, "charge": -0.89, "hydrogen_bonds_accepted": 0, "angle_from_the_leaving_atom": 87}, {"atoms": "Hf6–O8", "group": "OH", "length_ang": 2.085, "bond_order": 0.63, "charge": -0.85, "hydrogen_bonds_accepted": 1, "angle_from_the_leaving_atom": 83}, {"atoms": "Hf6–F9", "group": "F", "length_ang": 2.003, "bond_order": 0.67, "charge": -0.59, "hydrogen_bonds_accepted": 0, "angle_from_the_leaving_atom": 175}, {"atoms": "Hf6–O10", "group": "O(O)", "length_ang": 2.093, "bond_order": 0.56, "charge": -0.53, "hydrogen_bonds_accepted": 1, "angle_from_the_leaving_atom": 89}, {"atoms": "Hf6–O11", "group": "OH(O)", "length_ang": 2.206, "bond_order": 0.36, "charge": -0.47, "hydrogen_bonds_accepted": 0, "angle_from_the_leaving_atom": 90}], "other_changing_bonds": [{"atoms": "O11–H20", "length_ang": 1.159, "bond_order": 0.46}, {"atoms": "O13–H20", "length_ang": 1.255, "bond_order": 0.37}]}, {"point": "intermediate 3", "what": "an intermediate with the bond whole, and a new group other than water on the metal", "molecules": "Hf₂H₁₃O₁₁F", "free_energy_at_25_C_kJ_per_mol": {"ωB97M-V": -133.9, "PBE0-D3(BJ)": -102.3, "r²SCAN-D4": -134.1, "LC-ωPBE-D3(BJ)": -125.5, "ωB97M-V in C-PCM": -176.8}, "energy_without_thermal_terms_by_ωB97M-V_kJ_per_mol": -202.3, "centre": "Hf6", "centre's_charge": 1.71, "centre's_neighbours": [{"atoms": "Hf6–O5", "group": "OH(Hf), which leaves", "length_ang": 2.173, "bond_order": 0.46, "charge": -0.82, "hydrogen_bonds_accepted": 0}, {"atoms": "Hf6–O7", "group": "OH", "length_ang": 2.055, "bond_order": 0.74, "charge": -0.92, "hydrogen_bonds_accepted": 0, "angle_from_the_leaving_atom": 93}, {"atoms": "Hf6–O8", "group": "OH₂", "length_ang": 2.305, "bond_order": 0.32, "charge": -0.73, "hydrogen_bonds_accepted": 0, "angle_from_the_leaving_atom": 81}, {"atoms": "Hf6–F9", "group": "F", "length_ang": 2.013, "bond_order": 0.64, "charge": -0.6, "hydrogen_bonds_accepted": 0, "angle_from_the_leaving_atom": 163}, {"atoms": "Hf6–O10", "group": "O(O)", "length_ang": 2.058, "bond_order": 0.65, "charge": -0.57, "hydrogen_bonds_accepted": 0, "angle_from_the_leaving_atom": 96}, {"atoms": "Hf6–O11", "group": "O(O)", "length_ang": 2.103, "bond_order": 0.53, "charge": -0.53, "hydrogen_bonds_accepted": 1, "angle_from_the_leaving_atom": 90}, {"atoms": "Hf6–O14", "group": "OH₂", "length_ang": 2.344, "bond_order": 0.3, "charge": -0.7, "hydrogen_bonds_accepted": 0, "angle_from_the_leaving_atom": 84}]}, {"point": "saddle 4", "what": "Between the two ends of its descents, Hf6–O5 breaks.", "unstable_mode_per_cm": "106i", "that_mode_mostly_changes": ["O5–Hf6"], "free_energy_at_25_C_kJ_per_mol": {"ωB97M-V": -70.6, "PBE0-D3(BJ)": -46.6, "r²SCAN-D4": -77.5, "LC-ωPBE-D3(BJ)": -62.3, "ωB97M-V in C-PCM": -111.1}, "energy_without_thermal_terms_by_ωB97M-V_kJ_per_mol": -134.4, "centre": "Hf6", "centre's_charge": 1.76, "centre's_neighbours": [{"atoms": "Hf6–O5", "group": "OH(Hf), which leaves", "length_ang": 3.16, "bond_order": 0.06, "charge": -0.83, "hydrogen_bonds_accepted": 0}, {"atoms": "Hf6–O7", "group": "OH", "length_ang": 2.005, "bond_order": 0.86, "charge": -0.87, "hydrogen_bonds_accepted": 0, "angle_from_the_leaving_atom": 171}, {"atoms": "Hf6–O8", "group": "OH", "length_ang": 2.103, "bond_order": 0.61, "charge": -0.85, "hydrogen_bonds_accepted": 1, "angle_from_the_leaving_atom": 81}, {"atoms": "Hf6–F9", "group": "F", "length_ang": 2.032, "bond_order": 0.58, "charge": -0.61, "hydrogen_bonds_accepted": 1, "angle_from_the_leaving_atom": 59}, {"atoms": "Hf6–O10", "group": "O(O)", "length_ang": 2.054, "bond_order": 0.65, "charge": -0.57, "hydrogen_bonds_accepted": 0, "angle_from_the_leaving_atom": 78}, {"atoms": "Hf6–O11", "group": "O(O)", "length_ang": 2.096, "bond_order": 0.55, "charge": -0.52, "hydrogen_bonds_accepted": 1, "angle_from_the_leaving_atom": 79}, {"atoms": "Hf6–O14", "group": "OH₂", "length_ang": 2.337, "bond_order": 0.3, "charge": -0.69, "hydrogen_bonds_accepted": 0, "angle_from_the_leaving_atom": 98}]}, {"point": "the products' complex", "molecules": "HfH₉O₆⁺ + HfH₄O₅F⁻", "free_energy_at_25_C_kJ_per_mol": {"ωB97M-V": -93.1, "PBE0-D3(BJ)": -71.5, "r²SCAN-D4": -97.1, "LC-ωPBE-D3(BJ)": -87.9, "ωB97M-V in C-PCM": -138.9}, "energy_without_thermal_terms_by_ωB97M-V_kJ_per_mol": -151.1, "centre": "Hf6", "centre's_charge": 1.79, "centre's_neighbours": [{"atoms": "Hf6–O5", "group": "OH₂(Hf), which leaves", "length_ang": 4.041, "bond_order": 0, "charge": -0.72, "hydrogen_bonds_accepted": 0}, {"atoms": "Hf6–O7", "group": "OH", "length_ang": 2.041, "bond_order": 0.73, "charge": -0.82, "hydrogen_bonds_accepted": 1}, {"atoms": "Hf6–O8", "group": "OH", "length_ang": 2.008, "bond_order": 0.84, "charge": -0.88, "hydrogen_bonds_accepted": 0}, {"atoms": "Hf6–F9", "group": "F", "length_ang": 2.009, "bond_order": 0.64, "charge": -0.61, "hydrogen_bonds_accepted": 0}, {"atoms": "Hf6–O10", "group": "O(O)", "length_ang": 2.097, "bond_order": 0.53, "charge": -0.54, "hydrogen_bonds_accepted": 1}, {"atoms": "Hf6–O11", "group": "O(O)", "length_ang": 2.096, "bond_order": 0.53, "charge": -0.53, "hydrogen_bonds_accepted": 1}, {"atoms": "Hf6–O14", "group": "OH₂", "length_ang": 2.354, "bond_order": 0.29, "charge": -0.7, "hydrogen_bonds_accepted": 0}]}], "barrier": {"at_25_C_kJ_per_mol": {"ωB97M-V": 64.5, "PBE0-D3(BJ)": 56.6, "r²SCAN-D4": 57.4, "LC-ωPBE-D3(BJ)": 65.3, "ωB97M-V in C-PCM": 75.4}, "range_over_the_methods_kJ_per_mol": 18.8, "that_range_as_percent_of_ωB97M-V's_barrier": 29, "by_ωB97M-V_it_runs": "from intermediate 2 to saddle 4", "its_parts_by_ωB97M-V_kJ_per_mol": {"energy_in_a_vacuum": 75.6, "the_continuum": -12.8, "zero_point_energy": 1.3, "thermal_enthalpy": -2.2, "minus_T_times_entropy": 2.5}, "the_same_rise_by_the_structures'_B3LYP-D4_kJ_per_mol": 54.2}, "rates": [{"celsius": 25, "barrier_by_ωB97M-V_kJ_per_mol": 64.5, "log10_of_the_rate_per_second_with_1_mol_per_L_of_etchant": {"ωB97M-V": 1.5, "PBE0-D3(BJ)": 2.9, "r²SCAN-D4": 2.7, "LC-ωPBE-D3(BJ)": 1.4, "ωB97M-V in C-PCM": -0.4}}, {"celsius": 80, "barrier_by_ωB97M-V_kJ_per_mol": 65.2, "log10_of_the_rate_per_second_with_1_mol_per_L_of_etchant": {"ωB97M-V": 3.2, "PBE0-D3(BJ)": 4.4, "r²SCAN-D4": 4.3, "LC-ωPBE-D3(BJ)": 3.1, "ωB97M-V in C-PCM": 1.6}}], "another_path": {"mechanism": "binding first: the metal takes a new group, beside its waters or in place of one, and the bond breaks afterwards", "points": ["the reactants' complex", "saddle 1", "intermediate 1", "saddle 2", "intermediate 2", {"point": "saddle 5", "what": "Between the two ends of its descents, H26 moves from O14 to O5 and H27 moves from O4 to O14.", "unstable_mode_per_cm": "767i", "that_mode_mostly_changes": ["O5–H26", "O14–H26"], "free_energy_at_25_C_kJ_per_mol": {"ωB97M-V": -62.4, "PBE0-D3(BJ)": -49.5, "r²SCAN-D4": -78.6, "LC-ωPBE-D3(BJ)": -62.6, "ωB97M-V in C-PCM": -100.4}, "energy_without_thermal_terms_by_ωB97M-V_kJ_per_mol": -118.5, "centre": "Hf6", "centre's_charge": 1.81, "centre's_neighbours": [{"atoms": "Hf6–O5", "group": "OH(Hf), which leaves", "length_ang": 2.324, "bond_order": 0.31, "charge": -0.76, "hydrogen_bonds_accepted": 1}, {"atoms": "Hf6–O7", "group": "OH", "length_ang": 1.986, "bond_order": 0.91, "charge": -0.84, "hydrogen_bonds_accepted": 0, "angle_from_the_leaving_atom": 173}, {"atoms": "Hf6–O8", "group": "OH", "length_ang": 2.067, "bond_order": 0.66, "charge": -0.85, "hydrogen_bonds_accepted": 1, "angle_from_the_leaving_atom": 78}, {"atoms": "Hf6–F9", "group": "F", "length_ang": 1.994, "bond_order": 0.67, "charge": -0.59, "hydrogen_bonds_accepted": 0, "angle_from_the_leaving_atom": 82}, {"atoms": "Hf6–O10", "group": "O(O)", "length_ang": 2.07, "bond_order": 0.62, "charge": -0.54, "hydrogen_bonds_accepted": 0, "angle_from_the_leaving_atom": 88}, {"atoms": "Hf6–O11", "group": "OH(O)", "length_ang": 2.213, "bond_order": 0.35, "charge": -0.44, "hydrogen_bonds_accepted": 0, "angle_from_the_leaving_atom": 87}], "other_changing_bonds": [{"atoms": "O4–H27", "length_ang": 1.481, "bond_order": 0.22}, {"atoms": "O5–H26", "length_ang": 1.248, "bond_order": 0.38}, {"atoms": "O14–H26", "length_ang": 1.184, "bond_order": 0.45}, {"atoms": "O14–H27", "length_ang": 1.05, "bond_order": 0.61}]}, {"point": "intermediate 4", "what": "an intermediate with the bond whole, and a new group other than water on the metal", "molecules": "Hf₂H₁₃O₁₁F", "free_energy_at_25_C_kJ_per_mol": {"ωB97M-V": -77.9, "PBE0-D3(BJ)": -51.1, "r²SCAN-D4": -82.4, "LC-ωPBE-D3(BJ)": -70.3, "ωB97M-V in C-PCM": -114.2}, "energy_without_thermal_terms_by_ωB97M-V_kJ_per_mol": -147.9, "centre": "Hf6", "centre's_charge": 1.74, "centre's_neighbours": [{"atoms": "Hf6–O5", "group": "OH₂(Hf), which leaves", "length_ang": 2.402, "bond_order": 0.24, "charge": -0.65, "hydrogen_bonds_accepted": 0}, {"atoms": "Hf6–O7", "group": "OH₂", "length_ang": 2.313, "bond_order": 0.32, "charge": -0.69, "hydrogen_bonds_accepted": 0, "angle_from_the_leaving_atom": 84}, {"atoms": "Hf6–O8", "group": "OH", "length_ang": 2.0, "bond_order": 0.87, "charge": -0.86, "hydrogen_bonds_accepted": 0, "angle_from_the_leaving_atom": 176}, {"atoms": "Hf6–F9", "group": "F", "length_ang": 2.02, "bond_order": 0.62, "charge": -0.61, "hydrogen_bonds_accepted": 0, "angle_from_the_leaving_atom": 82}, {"atoms": "Hf6–O10", "group": "O(O)", "length_ang": 2.089, "bond_order": 0.59, "charge": -0.55, "hydrogen_bonds_accepted": 0, "angle_from_the_leaving_atom": 81}, {"atoms": "Hf6–O11", "group": "OH(O)", "length_ang": 2.237, "bond_order": 0.34, "charge": -0.42, "hydrogen_bonds_accepted": 0, "angle_from_the_leaving_atom": 82}, {"atoms": "Hf6–O14", "group": "OH", "length_ang": 2.078, "bond_order": 0.66, "charge": -0.84, "hydrogen_bonds_accepted": 1, "angle_from_the_leaving_atom": 86}]}, {"point": "saddle 6", "what": "Between the two ends of its descents, Hf6–O11 goes from 2.24 to 2.13 Å and H20 moves from O11 to O1.", "unstable_mode_per_cm": "551i", "that_mode_mostly_changes": ["O11–H20", "O1–H20"], "free_energy_at_25_C_kJ_per_mol": {"ωB97M-V": -81.9, "PBE0-D3(BJ)": -57.9, "r²SCAN-D4": -91.6, "LC-ωPBE-D3(BJ)": -76.3, "ωB97M-V in C-PCM": -115.6}, "energy_without_thermal_terms_by_ωB97M-V_kJ_per_mol": -142.8, "note": "By ωB97M-V, with the thermal terms, it lies under a neighbouring minimum, and so is no barrier from that side.", "centre": "Hf6", "centre's_charge": 1.72, "centre's_neighbours": [{"atoms": "Hf6–O5", "group": "OH₂(Hf), which leaves", "length_ang": 2.427, "bond_order": 0.23, "charge": -0.65, "hydrogen_bonds_accepted": 0}, {"atoms": "Hf6–O7", "group": "OH₂", "length_ang": 2.31, "bond_order": 0.32, "charge": -0.69, "hydrogen_bonds_accepted": 0, "angle_from_the_leaving_atom": 85}, {"atoms": "Hf6–O8", "group": "OH", "length_ang": 2.005, "bond_order": 0.86, "charge": -0.86, "hydrogen_bonds_accepted": 0, "angle_from_the_leaving_atom": 177}, {"atoms": "Hf6–F9", "group": "F", "length_ang": 2.035, "bond_order": 0.59, "charge": -0.62, "hydrogen_bonds_accepted": 0, "angle_from_the_leaving_atom": 78}, {"atoms": "Hf6–O10", "group": "O(O)", "length_ang": 2.077, "bond_order": 0.6, "charge": -0.57, "hydrogen_bonds_accepted": 1, "angle_from_the_leaving_atom": 81}, {"atoms": "Hf6–O11", "group": "O(O)", "length_ang": 2.17, "bond_order": 0.42, "charge": -0.48, "hydrogen_bonds_accepted": 1, "angle_from_the_leaving_atom": 82}, {"atoms": "Hf6–O14", "group": "OH", "length_ang": 2.095, "bond_order": 0.63, "charge": -0.84, "hydrogen_bonds_accepted": 1, "angle_from_the_leaving_atom": 86}], "other_changing_bonds": [{"atoms": "O1–H20", "length_ang": 1.194, "bond_order": 0.43}, {"atoms": "O11–H20", "length_ang": 1.219, "bond_order": 0.41}], "other_imaginary_modes_counted_as_real_per_cm": ["17i"]}, {"point": "intermediate 5", "what": "an intermediate with the bond whole, and a new group other than water on the metal", "molecules": "Hf₂H₁₃O₁₁F", "free_energy_at_25_C_kJ_per_mol": {"ωB97M-V": -77.2, "PBE0-D3(BJ)": -52.2, "r²SCAN-D4": -85.5, "LC-ωPBE-D3(BJ)": -70.3, "ωB97M-V in C-PCM": -107.3}, "energy_without_thermal_terms_by_ωB97M-V_kJ_per_mol": -144.1, "centre": "Hf6", "centre's_charge": 1.71, "centre's_neighbours": [{"atoms": "Hf6–O5", "group": "OH₂(Hf), which leaves", "length_ang": 2.44, "bond_order": 0.22, "charge": -0.65, "hydrogen_bonds_accepted": 0}, {"atoms": "Hf6–O7", "group": "OH₂", "length_ang": 2.317, "bond_order": 0.31, "charge": -0.69, "hydrogen_bonds_accepted": 0, "angle_from_the_leaving_atom": 85}, {"atoms": "Hf6–O8", "group": "OH", "length_ang": 2.108, "bond_order": 0.6, "charge": -0.84, "hydrogen_bonds_accepted": 1, "angle_from_the_leaving_atom": 86}, {"atoms": "Hf6–F9", "group": "F", "length_ang": 2.046, "bond_order": 0.57, "charge": -0.63, "hydrogen_bonds_accepted": 0, "angle_from_the_leaving_atom": 77}, {"atoms": "Hf6–O10", "group": "O(O)", "length_ang": 2.071, "bond_order": 0.62, "charge": -0.58, "hydrogen_bonds_accepted": 0, "angle_from_the_leaving_atom": 82}, {"atoms": "Hf6–O11", "group": "O(O)", "length_ang": 2.125, "bond_order": 0.5, "charge": -0.53, "hydrogen_bonds_accepted": 1, "angle_from_the_leaving_atom": 83}, {"atoms": "Hf6–O14", "group": "OH", "length_ang": 2.01, "bond_order": 0.85, "charge": -0.87, "hydrogen_bonds_accepted": 0, "angle_from_the_leaving_atom": 175}], "imaginary_modes_counted_as_real_per_cm": ["73i"]}, {"point": "saddle 7", "what": "Between the two ends of its descents, Hf6–O5 breaks.", "unstable_mode_per_cm": "90i", "that_mode_mostly_changes": ["O5–Hf6"], "free_energy_at_25_C_kJ_per_mol": {"ωB97M-V": -62.3, "PBE0-D3(BJ)": -48.8, "r²SCAN-D4": -71.8, "LC-ωPBE-D3(BJ)": -58.4, "ωB97M-V in C-PCM": -95.2}, "energy_without_thermal_terms_by_ωB97M-V_kJ_per_mol": -124.5, "centre": "Hf6", "centre's_charge": 1.85, "centre's_neighbours": [{"atoms": "Hf6–O5", "group": "OH₂(Hf), which leaves", "length_ang": 3.13, "bond_order": 0.06, "charge": -0.69, "hydrogen_bonds_accepted": 0}, {"atoms": "Hf6–O7", "group": "OH", "length_ang": 1.981, "bond_order": 0.91, "charge": -0.84, "hydrogen_bonds_accepted": 0, "angle_from_the_leaving_atom": 167}, {"atoms": "Hf6–O8", "group": "OH", "length_ang": 2.026, "bond_order": 0.75, "charge": -0.86, "hydrogen_bonds_accepted": 1, "angle_from_the_leaving_atom": 80}, {"atoms": "Hf6–F9", "group": "F", "length_ang": 1.997, "bond_order": 0.66, "charge": -0.59, "hydrogen_bonds_accepted": 0, "angle_from_the_leaving_atom": 62}, {"atoms": "Hf6–O10", "group": "O(O)", "length_ang": 2.083, "bond_order": 0.56, "charge": -0.52, "hydrogen_bonds_accepted": 1, "angle_from_the_leaving_atom": 77}, {"atoms": "Hf6–O11", "group": "O(O)", "length_ang": 2.085, "bond_order": 0.54, "charge": -0.53, "hydrogen_bonds_accepted": 1, "angle_from_the_leaving_atom": 81}]}, "the products' complex"], "barrier_at_25_C_kJ_per_mol": {"ωB97M-V": 72.7, "PBE0-D3(BJ)": 54.4, "r²SCAN-D4": 63.1, "LC-ωPBE-D3(BJ)": 69.2, "ωB97M-V in C-PCM": 91.4}}, "other_minima": [{"point": "intermediate 6", "what": "an intermediate with the bond whole, and a new group other than water on the metal", "molecules": "Hf₂H₁₃O₁₁F", "free_energy_at_25_C_kJ_per_mol": {"ωB97M-V": -131.7, "PBE0-D3(BJ)": -100.0, "r²SCAN-D4": -131.8, "LC-ωPBE-D3(BJ)": -124.2, "ωB97M-V in C-PCM": -180.0}, "energy_without_thermal_terms_by_ωB97M-V_kJ_per_mol": -199.8, "centre": "Hf6", "centre's_charge": 1.75, "centre's_neighbours": [{"atoms": "Hf6–O5", "group": "OH(Hf), which leaves", "length_ang": 2.144, "bond_order": 0.5, "charge": -0.82, "hydrogen_bonds_accepted": 0}, {"atoms": "Hf6–O7", "group": "OH", "length_ang": 2.035, "bond_order": 0.78, "charge": -0.9, "hydrogen_bonds_accepted": 0, "angle_from_the_leaving_atom": 97}, {"atoms": "Hf6–O8", "group": "OH₂", "length_ang": 2.294, "bond_order": 0.34, "charge": -0.73, "hydrogen_bonds_accepted": 0, "angle_from_the_leaving_atom": 80}, {"atoms": "Hf6–F9", "group": "F", "length_ang": 2.008, "bond_order": 0.65, "charge": -0.6, "hydrogen_bonds_accepted": 0, "angle_from_the_leaving_atom": 162}, {"atoms": "Hf6–O10", "group": "O(O)", "length_ang": 2.072, "bond_order": 0.62, "charge": -0.53, "hydrogen_bonds_accepted": 0, "angle_from_the_leaving_atom": 94}, {"atoms": "Hf6–O11", "group": "OH(O)", "length_ang": 2.194, "bond_order": 0.39, "charge": -0.43, "hydrogen_bonds_accepted": 0, "angle_from_the_leaving_atom": 88}, {"atoms": "Hf6–O14", "group": "OH₂", "length_ang": 2.31, "bond_order": 0.33, "charge": -0.69, "hydrogen_bonds_accepted": 0, "angle_from_the_leaving_atom": 86}]}], "net_reaction": {"about": "That bond's reaction with the neutral reagent, between separate molecules in the continuum with no explicit water, each at 1 mol/L but for water, which is pure. Against eight measured equilibria, ωB97M-V's net reactions are 28 kJ/mol (109%) too favourable for the four in which HF replaces a borate's OH, and 6 (47%) off on average for the rest.", "smiles": "OO + [OH][Hf]([OH])([OH])[O][Hf]([OH])([OH])[F] >> O[O][Hf]([OH])([OH])[F] + [OH][Hf]([OH])([OH])[OH]", "free_energy_at_25_C_kJ_per_mol": {"ωB97M-V": 3.7, "PBE0-D3(BJ)": 7.7, "r²SCAN-D4": 0.0, "LC-ωPBE-D3(BJ)": 6.9, "CCSD(T)": 5.6, "ωB97M-V in C-PCM": -2.4}, "energy_without_thermal_terms_by_ωB97M-V_kJ_per_mol": 18.0}, "other_saddles_or_held_points": {"about": "These are the structures' own B3LYP-D4 energies, with no thermal terms, above the reactants' complex. None is on the paths above.", "list": [{"between": ["intermediate 6", "intermediate 3"], "is_a_saddle": true, "energy_kJ_per_mol": -4.3, "changing_bonds_ang": ["O–H 1.15", "O–H 1.27"]}, {"between": ["intermediate 2", "a side reaction's product"], "is_a_saddle": true, "energy_kJ_per_mol": 17.9, "changing_bonds_ang": ["Hf–O 3.44"]}, {"between": ["intermediate 6", "intermediate 2"], "is_a_saddle": true, "energy_kJ_per_mol": 32.9, "changing_bonds_ang": ["O–H 0.96", "O–H 0.97", "Hf–O 2.27", "Hf–O 2.28", "Hf–O 2.29"]}, {"between": ["intermediate 5", "an intermediate with the bond whole, and a new group other than water on the metal"], "is_a_saddle": true, "energy_kJ_per_mol": 41.0, "changing_bonds_ang": ["O–H 1.24", "O–H 1.17"]}, {"between": ["intermediate 5", "intermediate 2"], "is_a_saddle": true, "energy_kJ_per_mol": 45.9, "changing_bonds_ang": ["O–H 1.28", "O–H 1.16"]}, {"between": ["intermediate 5", "intermediate 3"], "is_a_saddle": true, "energy_kJ_per_mol": 46.5, "changing_bonds_ang": ["O–H 1.27", "O–H 1.50", "O–H 1.04", "O–H 1.17"]}, {"between": ["the products' complex", "intermediate 2"], "is_a_saddle": true, "energy_kJ_per_mol": 49.6, "changing_bonds_ang": ["O–Hf 2.91", "O–H 1.51", "Hf–O 2.30", "O–H 1.03"]}, {"between": ["intermediate 2", "an intermediate with the bond whole, and a new group other than water on the metal"], "is_a_saddle": true, "energy_kJ_per_mol": 52.4, "changing_bonds_ang": ["O–H 1.48", "O–H 1.25", "O–H 1.18", "O–H 1.05"]}]}, "starts_in_the_search": 7367, "series": ["M(OH)₂F–OM(OH)₃, in which what changes is the element M", "Hf(OH)₂F–OHf(OH)₃ with each etchant"], "structures_ang": {"the separate cluster": ["O 1.640 -1.171 -0.438", "Hf 0.904 -0.185 1.151", "O 0.661 -1.398 2.707", "O 2.119 1.329 1.581", "O -0.874 0.432 0.547", "Hf -1.859 0.207 -1.135", "O -0.525 -0.728 -2.261", "O -2.336 1.966 -1.932", "F -3.474 -0.909 -0.883", "H 2.053 -2.045 -0.393", "H 1.219 -1.439 3.496", "H 1.900 2.271 1.595", "H 0.303 -0.984 -1.795", "H -1.731 2.655 -2.241"], "the reactants' complex": ["O 1.239 -2.367 0.524", "Hf 1.908 -0.572 -0.257", "O 2.702 1.107 0.635", "O -3.810 -0.580 0.082", "O 0.153 0.134 0.820", "Hf -1.988 -0.027 0.659", "O -1.342 -2.194 0.583", "O -1.539 0.014 -1.544", "F -2.254 -0.230 2.622", "O 1.109 3.265 0.552", "O 0.245 2.907 1.655", "O 3.621 -1.279 -0.911", "O -2.091 2.010 0.693", "O 0.995 -0.133 -2.013", "H 1.674 -3.187 0.252", "H 3.652 1.275 0.555", "H -4.264 -0.957 -0.680", "H -0.341 -2.374 0.545", "H -0.567 -0.053 -1.826", "H 1.756 2.498 0.542", "H -0.632 2.702 1.213", "H 4.502 -1.633 -1.060", "H 0.358 0.931 1.345", "H -2.581 2.544 0.053", "H -1.776 -2.795 -0.042", "H -2.055 -0.560 -2.130", "H 1.325 -0.446 -2.868"], "saddle 1": ["O -0.521 -0.155 2.537", "Hf 1.297 0.642 1.406", "O 2.389 1.245 -0.213", "O 1.366 2.232 2.611", "O 0.716 -1.131 0.228", "Hf -0.893 -1.550 -1.099", "O -1.981 -0.560 0.422", "O -2.001 -3.182 -0.804", "F 0.390 -2.540 -2.287", "O 0.039 1.573 -2.463", "O 1.007 0.500 -2.347", "O 2.651 -0.421 2.420", "O -1.708 -0.392 -2.561", "O -0.462 1.652 0.286", "H -0.929 0.454 3.173", "H 2.739 2.144 -0.288", "H 0.788 2.999 2.718", "H -2.948 -0.564 0.408", "H -1.837 -4.002 -1.292", "H -0.783 1.013 -2.597", "H 1.562 0.799 -1.561", "H 3.103 -1.237 2.171", "H 1.442 -1.775 0.194", "H -1.235 -0.395 1.861", "H -2.658 -0.203 -2.553", "H -0.290 1.817 -0.670", "H -1.243 1.038 0.298"], "intermediate 1": ["O 1.853 -2.720 0.613", "Hf 1.655 -0.894 -0.227", "O 1.462 1.219 -0.384", "O 2.281 -0.220 1.910", "O -0.415 -0.678 0.523", "Hf -2.244 0.298 -0.037", "O -3.334 -1.248 0.558", "O -1.554 -0.376 -2.047", "F -3.673 1.181 -1.121", "O -0.876 3.184 0.342", "O -0.820 2.064 -0.569", "O 3.543 -0.766 -0.935", "O -2.417 1.506 1.593", "O 0.765 -1.430 -2.006", "H 2.099 -3.011 1.500", "H 2.122 1.722 -0.882", "H 2.116 -0.815 2.659", "H -3.195 -1.975 1.179", "H -1.733 0.139 -2.848", "H -1.424 2.782 1.074", "H 0.221 1.730 -0.507", "H 3.938 -0.003 -1.376", "H -0.565 -1.309 1.245", "H -2.451 1.202 2.510", "H 1.996 0.664 2.193", "H -0.622 -0.801 -2.131", "H 1.272 -1.444 -2.829"], "saddle 2": ["O 1.740 -2.836 0.493", "Hf 1.601 -0.963 -0.244", "O 1.469 1.172 -0.272", "O 2.281 -0.441 1.920", "O -0.449 -0.708 0.536", "Hf -2.240 0.365 0.024", "O -3.405 -1.140 0.598", "O -1.618 -0.287 -2.017", "F -3.672 1.302 -1.009", "O -0.820 3.210 0.414", "O -0.769 2.072 -0.474", "O 3.479 -0.842 -0.977", "O -2.308 1.512 1.708", "O 0.687 -1.376 -2.041", "H 1.950 -3.173 1.373", "H 2.145 1.672 -0.749", "H 2.603 0.462 2.077", "H -3.311 -1.835 1.263", "H -1.798 0.254 -2.801", "H -1.389 2.833 1.142", "H 0.288 1.705 -0.396", "H 3.890 -0.072 -1.390", "H -0.633 -1.391 1.201", "H -3.106 1.639 2.241", "H 2.897 -1.036 2.376", "H -0.694 -0.721 -2.127", "H 1.184 -1.375 -2.871"], "intermediate 2": ["O -0.028 -0.629 3.274", "Hf -0.909 0.705 1.574", "O -2.623 1.056 2.594", "O 0.196 2.104 2.531", "O 0.808 0.032 0.373", "Hf 1.081 -0.946 -1.538", "O 2.528 0.837 -1.901", "O -0.259 0.775 -2.160", "F 2.884 -1.687 -1.041", "O 0.351 -2.776 -0.890", "O -0.839 -1.954 -1.184", "O -1.642 -1.212 1.017", "O -1.416 1.789 -0.100", "O 1.138 -1.368 -3.505", "H -0.894 0.576 -2.864", "H -3.450 0.566 2.497", "H 0.764 2.048 3.310", "H -1.238 -1.679 -0.215", "H 0.812 -0.373 3.688", "H -0.779 1.213 -1.399", "H 0.037 -1.580 3.088", "H 1.631 0.406 0.723", "H 2.211 1.558 -2.469", "H -2.299 2.170 -0.200", "H -2.538 -1.480 1.259", "H 3.433 0.636 -2.191", "H 1.042 -0.789 -4.272"], "saddle 3": ["O 0.193 1.283 2.935", "Hf -0.908 0.737 1.331", "O -2.629 1.388 2.010", "O -0.621 2.541 0.109", "O 0.933 0.225 0.290", "Hf 1.519 0.051 -1.787", "O 3.401 -0.277 -1.132", "O 0.902 2.041 -1.853", "F 2.036 0.078 -3.721", "O 0.545 -1.799 -1.871", "O -0.466 -0.785 -2.265", "O -0.910 -1.330 2.152", "O -1.796 -0.305 -0.315", "O -0.305 -3.113 0.347", "H 0.652 2.448 -2.695", "H -3.500 1.759 2.174", "H -1.398 3.065 -0.139", "H -0.665 -2.056 1.485", "H -0.027 2.415 -0.734", "H -1.146 -0.612 -1.343", "H 1.109 1.041 3.126", "H 1.628 -0.048 0.908", "H 4.150 -0.561 -1.673", "H -2.752 -0.372 -0.434", "H -0.386 -1.485 2.954", "H 0.423 -3.700 0.603", "H 0.018 -2.630 -0.462"], "intermediate 3": ["O -0.445 -0.147 3.114", "Hf -1.325 0.754 1.163", "O -3.200 0.590 1.876", "O -0.837 2.493 2.021", "O 0.638 0.321 0.336", "Hf 1.468 -0.811 -1.323", "O 3.362 -0.784 -0.527", "O -0.219 0.294 -2.441", "F 1.964 -1.426 -3.175", "O 1.264 -2.658 -0.437", "O -0.027 -2.268 -1.071", "O -1.510 -1.444 0.788", "O -1.805 1.411 -0.712", "O 2.340 1.266 -1.969", "H -0.731 -0.262 -3.048", "H -3.823 -0.145 1.812", "H -0.541 2.704 2.916", "H -0.928 -1.842 0.022", "H 1.972 1.685 -2.763", "H -0.889 0.744 -1.829", "H 0.274 0.339 3.550", "H 1.338 0.740 0.859", "H 3.632 -1.522 0.036", "H -2.723 1.554 -0.980", "H -2.393 -1.839 0.742", "H -0.163 -1.076 3.083", "H 3.306 1.332 -2.045"], "saddle 4": ["O 2.510 0.192 -2.779", "Hf 0.758 -0.342 -1.972", "O -0.185 0.792 -3.779", "O 0.610 -2.118 -2.890", "O 1.258 -0.919 -0.133", "Hf -0.358 0.146 2.364", "O -1.173 1.045 3.960", "O -0.118 1.970 1.345", "F 1.671 0.032 2.403", "O -1.589 -1.350 1.683", "O -1.893 -0.089 0.955", "O 0.369 1.685 -1.117", "O -1.441 -0.499 -1.496", "O 0.086 -1.631 3.814", "H -0.154 2.328 -1.620", "H -1.137 0.674 -3.934", "H -0.051 -2.816 -2.789", "H 0.159 1.824 -0.108", "H -0.683 -2.062 4.222", "H -1.884 -1.320 -1.760", "H 2.950 1.050 -2.837", "H 1.811 -0.565 0.581", "H -1.378 0.548 4.765", "H -1.650 -0.344 -0.490", "H 0.543 2.573 1.718", "H 0.248 0.674 -4.641", "H 0.721 -1.481 4.534"], "the products' complex": ["O -0.295 0.308 3.987", "Hf -1.270 0.691 2.270", "O -2.982 -0.269 2.710", "O -1.891 2.562 2.651", "O 0.607 1.545 1.366", "Hf 1.434 -0.453 -2.048", "O 2.163 0.406 -0.346", "O 2.877 -1.827 -2.298", "F 1.644 1.197 -3.174", "O -0.125 -1.527 -1.147", "O -0.630 -0.250 -1.747", "O -0.387 -1.179 1.385", "O -1.935 0.912 0.120", "O 0.686 -1.399 -4.070", "H 2.878 -2.722 -2.660", "H -3.155 -1.210 2.573", "H -2.265 3.198 2.028", "H -0.266 -1.330 0.379", "H 1.361 -1.617 -4.734", "H -1.405 0.469 -0.636", "H 0.622 0.547 4.181", "H 1.219 1.091 0.689", "H 2.968 0.103 0.098", "H -2.872 0.728 -0.050", "H 0.396 -1.544 1.825", "H 0.639 2.498 1.193", "H -0.015 -0.925 -4.547"], "saddle 5": ["O -0.462 -0.726 3.129", "Hf -1.204 0.098 1.464", "O -3.073 0.418 2.087", "O -0.412 2.020 1.911", "O 0.909 -0.290 0.416", "Hf 1.443 -1.136 -1.681", "O 1.926 -1.628 -3.543", "O 0.376 0.562 -2.181", "F 3.305 -0.818 -1.038", "O 0.861 -2.998 -0.989", "O -0.375 -2.387 -1.532", "O -1.659 -1.690 0.452", "O -1.481 1.128 -0.524", "O 1.769 1.952 0.704", "H 0.139 0.705 -3.108", "H -3.841 0.678 1.561", "H -0.338 2.249 2.849", "H -0.957 -2.126 -0.668", "H 1.741 2.444 -0.134", "H -1.575 2.092 -0.481", "H 0.318 -0.496 3.652", "H 1.383 -0.836 1.066", "H 2.201 -1.159 -4.341", "H -0.766 0.935 -1.236", "H -2.573 -2.007 0.436", "H 1.451 0.831 0.492", "H 0.896 2.187 1.237"], "intermediate 4": ["O -0.533 2.209 0.354", "Hf 0.999 1.919 -1.055", "O -0.227 2.280 -2.612", "O 2.059 3.612 -1.019", "O -0.316 -0.408 -1.037", "Hf -0.601 -1.741 0.941", "O -2.394 -2.621 -0.225", "O -0.985 -2.849 2.561", "F 0.191 -3.172 -0.245", "O -2.166 -0.386 1.214", "O -1.013 0.257 1.859", "O 1.995 1.205 0.864", "O 2.279 0.664 -1.979", "O 1.353 -1.198 1.395", "H -0.337 -3.434 2.978", "H -1.084 2.726 -2.589", "H 1.682 4.497 -1.121", "H 1.776 0.227 1.104", "H 1.781 1.728 1.652", "H -0.808 1.085 1.241", "H -1.372 2.569 0.030", "H 0.113 -0.902 -1.758", "H -3.301 -2.453 0.080", "H 2.408 -0.290 -1.896", "H -2.358 -3.555 -0.489", "H -1.186 -0.148 -1.388", "H 2.046 -1.823 1.139"], "saddle 6": ["O -0.473 2.159 0.287", "Hf 1.049 1.813 -1.209", "O -0.315 2.184 -2.634", "O 2.082 3.514 -1.213", "O -0.200 -0.489 -0.977", "Hf -0.568 -1.650 1.122", "O -2.319 -2.664 0.009", "O -0.903 -2.703 2.795", "F 0.284 -3.114 -0.007", "O -2.133 -0.289 1.226", "O -0.954 0.365 1.828", "O 2.086 1.141 0.670", "O 2.267 0.623 -2.269", "O 1.396 -1.100 1.601", "H -1.786 -2.890 3.142", "H -1.203 2.553 -2.534", "H 1.761 4.379 -1.504", "H 1.831 0.210 1.061", "H 2.044 1.764 1.412", "H -0.707 1.281 1.062", "H -1.317 2.516 -0.026", "H 0.239 -1.091 -1.605", "H -3.233 -2.504 0.295", "H 2.317 -0.335 -2.382", "H -2.251 -3.612 -0.192", "H -1.063 -0.290 -1.382", "H 2.070 -1.771 1.421"], "intermediate 5": ["O -0.494 2.198 0.431", "Hf 1.149 1.850 -1.019", "O -0.150 2.418 -2.435", "O 2.255 3.487 -0.826", "O -0.231 -0.368 -1.005", "Hf -0.744 -1.687 0.983", "O -2.436 -2.595 -0.313", "O 1.219 -1.228 1.600", "F 0.178 -3.036 -0.247", "O -2.296 -0.325 1.137", "O -1.106 0.228 1.831", "O 1.990 1.023 0.860", "O 2.351 0.706 -2.134", "O -1.229 -2.889 2.519", "H 1.880 -1.900 1.377", "H -1.040 2.783 -2.352", "H 2.049 4.375 -1.150", "H 1.689 0.063 1.185", "H 1.956 1.602 1.638", "H -0.757 1.377 1.047", "H -1.318 2.568 0.077", "H 0.200 -0.959 -1.648", "H -3.362 -2.461 -0.053", "H 2.242 -0.187 -2.488", "H -2.353 -3.524 -0.581", "H -1.067 -0.101 -1.429", "H -0.576 -3.418 2.997"], "saddle 7": ["O -0.364 -0.109 3.588", "Hf -1.341 -0.059 1.841", "O -3.085 -0.713 2.563", "O -1.817 1.884 1.630", "O 0.595 0.522 0.774", "Hf 1.597 -0.736 -1.911", "O 2.603 -1.582 -3.394", "O 0.953 1.061 -2.588", "F 2.963 -0.320 -0.516", "O 0.607 -2.316 -0.982", "O -0.322 -1.549 -1.873", "O -0.496 -2.087 1.335", "O -1.996 -0.398 -0.296", "O 0.881 2.796 -0.500", "H 0.071 1.189 -2.966", "H -3.943 -0.839 2.136", "H -1.252 2.548 1.210", "H -0.022 -2.210 0.438", "H 1.729 3.248 -0.370", "H -2.359 0.383 -0.742", "H 0.569 0.044 3.784", "H 1.463 0.199 1.061", "H 2.542 -1.343 -4.330", "H -1.349 -0.841 -0.951", "H 0.065 -2.494 2.014", "H 0.730 1.441 0.390", "H 0.979 2.281 -1.344"], "intermediate 6": ["O -0.543 -0.267 3.090", "Hf -1.418 0.654 1.136", "O -3.307 0.731 1.884", "O -0.853 2.367 2.043", "O 0.617 0.398 0.299", "Hf 1.477 -0.731 -1.307", "O 3.367 -0.816 -0.557", "O -0.160 0.401 -2.446", "F 1.850 -1.458 -3.141", "O 1.167 -2.552 -0.368", "O -0.113 -2.216 -1.022", "O -1.624 -1.416 0.751", "O -1.878 1.320 -0.753", "O 2.435 1.265 -1.964", "H -0.597 -0.084 -3.163", "H -3.956 0.033 1.725", "H -0.432 2.542 2.894", "H -0.777 -1.923 -0.222", "H 2.058 1.735 -2.725", "H -0.894 0.775 -1.849", "H 0.078 0.271 3.607", "H 1.241 1.014 0.710", "H 3.622 -1.569 -0.007", "H -2.797 1.432 -1.035", "H -1.813 -2.069 1.438", "H -0.151 -1.153 3.031", "H 3.401 1.315 -2.048"]}, "run_times": ["search by a learned potential (OrbMol-v2) plus a model of solvation (27 atoms): 708 s on 32 vCPUs (AMD EPYC).", "convergence of saddles, with the descents to their ends, by B3LYP-D4 in C-PCM water, in PySCF, 24 runs (27 atoms): 598 to 4,243 s each on 16 vCPUs (AMD EPYC, Intel Xeon).", "relaxation of the lowest candidates by B3LYP-D4 in C-PCM water, in PySCF, 17 runs (27 atoms): 84 to 972 s each on 16 vCPUs (AMD EPYC, Intel Xeon).", "search by a learned potential (OrbMol-v2) plus a model of solvation, 5 runs (13 to 27 atoms): 121 to 3,889 s each on 16 vCPUs (AMD EPYC, Intel Xeon).", "vibrations by B3LYP-D4 in C-PCM water, in PySCF, 17 runs (27 atoms): 674 to 1,385 s each on 32 vCPUs (AMD EPYC, Intel Xeon).", "def2-TZVPD single points in PySCF, in four functionals in SMD water, and in ωB97M-V also in C-PCM and a vacuum, 33 runs (27 atoms): 768 to 1,394 s each on 8 vCPUs (AMD EPYC, Intel Xeon).", "relaxation of the lowest candidates by B3LYP-D4 in C-PCM water, in PySCF (14 atoms): 360 s on 8 vCPUs (AMD EPYC).", "vibrations by B3LYP-D4 in C-PCM water, in PySCF (14 atoms): 336 s on 16 vCPUs (AMD EPYC).", "relaxation of the lowest candidates by B3LYP-D4 in C-PCM water, in PySCF, 4 runs (4 to 13 atoms): 19 to 189 s each on 4 vCPUs (AMD EPYC, Intel Xeon).", "vibrations by B3LYP-D4 in C-PCM water, in PySCF, 4 runs (4 to 13 atoms): 13 to 208 s each on 4 vCPUs (AMD EPYC, Intel Xeon).", "search by a learned potential (OrbMol-v2) plus a model of solvation, 3 runs (4 to 9 atoms): 60 to 290 s each on 4 vCPUs (AMD EPYC).", "def2-TZVPD single points in PySCF, in four functionals in SMD water, and in ωB97M-V also in C-PCM and a vacuum, 5 runs (4 to 14 atoms): 22 to 405 s each on 4 vCPUs (AMD EPYC, Intel Xeon)."]}